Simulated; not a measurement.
{"formula": "Cr2F5", "space_group": "C2/c", "property": "infrared spectrum", "method": {"name": "r²SCAN+U (U = 1 eV on Cr), from the harmonic vibrations at Γ and the Born charges, with those charges from Berry phases, and with the electronic permittivity in HSE06", "program": "dft", "known_error": "In our tests of r²SCAN on 200 measured infrared and Raman lines of 41 crystals, half of the frequencies were within 1.6% and nine in ten within 7%, soft ones worst, but no intensity was compared with a measurement; none of those tests was on a magnet."}, "notes": ["In our tests HSE06's electronic permittivity was 5% below the measured one in MnO, and 7 to 25% below PBEsol+U's in four oxides.", "By symmetry, the optical modes are 7Ag + 8Bg, seen in Raman spectra alone; and 12Au + 12Bu, seen in infrared spectra alone.", "Only a few kinds of bond are examined in naming a mode's motion, so it may also stretch others.", "The lines are at their harmonic, transverse frequencies. Stability away from Γ wasn't calculated. Intensities are areas, averaged over directions and for a mole of the formula as it's written. A relative one has the largest as 100, and is null where symmetry forbids the line. Brackets give the direction of the field that is absorbed. Only the main shares of the kinetic energy are given.", "The remaining notes are on the crystal's structure and ground state.", "In our tests on five chlorides and bromides, the gap in r²SCAN with a U was up to 1.5 eV too narrow. We have tested no fluoride, whose gap may be several eV too narrow.", "r²SCAN+U can choose the wrong magnetic order, or give one to a crystal that really has none."], "caution": "The crystal's structure or ground state is in some doubt; see the notes after the results.", "structure": {"cell": {"a": 7.809, "b": 7.456, "c": 7.131, "beta": 120.53}, "sites": [["Cr", "4c", 0.25, 0.25, 0], ["Cr", "4d", 0.25, 0.25, 0.5], ["F", "4e", 0, 0.1842, 0.25], ["F", "8f", 0.1326, 0.2232, 0.6787], ["F", "8f", 0.1811, 0.4957, 0.4603]], "relaxed_in": "r²SCAN+U (U = 1 eV on Cr)", "starting_structure": "a measured one from the Crystallography Open Database"}, "values": {"infrared_active_lines": 24, "strongest_line_cm-1": 571, "its_intensity_km_per_mol": 866, "total_intensity_km_per_mol": 2388, "highest_polar_longitudinal_frequency_cm-1": 729, "lines": [{"frequency_cm-1": 45, "symmetry": "Bg", "relative_intensity": null, "raman_active": true, "kinetic_energy": "F 100%"}, {"frequency_cm-1": 115, "symmetry": "Au (∥ b)", "relative_intensity": 0, "raman_active": false, "kinetic_energy": "Cr 92%"}, {"frequency_cm-1": 120, "symmetry": "Bg", "relative_intensity": null, "raman_active": true, "kinetic_energy": "F 100%"}, {"frequency_cm-1": 121, "symmetry": "Bu (⊥ b)", "relative_intensity": 6, "raman_active": false, "kinetic_energy": "Cr 77%, F 23%"}, {"frequency_cm-1": 135, "symmetry": "Bu (⊥ b)", "relative_intensity": 1, "raman_active": false, "kinetic_energy": "Cr 69%, F 31%"}, {"frequency_cm-1": 144, "symmetry": "Ag", "relative_intensity": null, "raman_active": true, "kinetic_energy": "F 100%"}, {"frequency_cm-1": 144, "symmetry": "Au (∥ b)", "relative_intensity": 0, "raman_active": false, "kinetic_energy": "F 55%, Cr 45%"}, {"frequency_cm-1": 148, "symmetry": "Au (∥ b)", "relative_intensity": 0, "raman_active": false, "kinetic_energy": "F 62%, Cr 38%"}, {"frequency_cm-1": 167, "symmetry": "Bu (⊥ b)", "relative_intensity": 0, "raman_active": false, "kinetic_energy": "F 85%"}, {"frequency_cm-1": 174, "symmetry": "Ag", "relative_intensity": null, "raman_active": true, "kinetic_energy": "F 100%"}, {"frequency_cm-1": 204, "symmetry": "Bu (⊥ b)", "relative_intensity": 0, "raman_active": false, "kinetic_energy": "F 81%, Cr 19%"}, {"frequency_cm-1": 211, "symmetry": "Bg", "relative_intensity": null, "raman_active": true, "kinetic_energy": "F 100%"}, {"frequency_cm-1": 213, "symmetry": "Bu (⊥ b)", "relative_intensity": 6, "raman_active": false, "kinetic_energy": "F 60%, Cr 40%"}, {"frequency_cm-1": 215, "symmetry": "Au (∥ b)", "relative_intensity": 0, "raman_active": false, "kinetic_energy": "F 79%, Cr 21%"}, {"frequency_cm-1": 220, "symmetry": "Au (∥ b)", "relative_intensity": 0, "raman_active": false, "kinetic_energy": "F 74%, Cr 26%"}, {"frequency_cm-1": 222, "symmetry": "Ag", "relative_intensity": null, "raman_active": true, "kinetic_energy": "F 100%"}, {"frequency_cm-1": 250, "symmetry": "Bu (⊥ b)", "relative_intensity": 0, "raman_active": false, "kinetic_energy": "F 91%"}, {"frequency_cm-1": 251, "symmetry": "Au (∥ b)", "relative_intensity": 4, "raman_active": false, "kinetic_energy": "F 80%, Cr 20%"}, {"frequency_cm-1": 263, "symmetry": "Bg", "relative_intensity": null, "raman_active": true, "kinetic_energy": "F 100%"}, {"frequency_cm-1": 268, "symmetry": "Ag", "relative_intensity": null, "raman_active": true, "kinetic_energy": "F 100%"}, {"frequency_cm-1": 271, "symmetry": "Bu (⊥ b)", "relative_intensity": 8, "raman_active": false, "kinetic_energy": "F 66%, Cr 34%"}, {"frequency_cm-1": 284, "symmetry": "Au (∥ b)", "relative_intensity": 4, "raman_active": false, "kinetic_energy": "F 75%, Cr 25%"}, {"frequency_cm-1": 297, "symmetry": "Bg", "relative_intensity": null, "raman_active": true, "kinetic_energy": "F 100%"}, {"frequency_cm-1": 297, "symmetry": "Ag", "relative_intensity": null, "raman_active": true, "kinetic_energy": "F 100%"}, {"frequency_cm-1": 410, "symmetry": "Bu (⊥ b)", "relative_intensity": 17, "raman_active": false, "kinetic_energy": "Cr 65%, F 35%", "motion": "stretches Cr–F"}, {"frequency_cm-1": 414, "symmetry": "Bu (⊥ b)", "relative_intensity": 0, "raman_active": false, "kinetic_energy": "Cr 83%, F 17%", "motion": "stretches Cr–F"}, {"frequency_cm-1": 421, "symmetry": "Au (∥ b)", "relative_intensity": 0, "raman_active": false, "kinetic_energy": "Cr 68%, F 32%", "motion": "stretches Cr–F"}, {"frequency_cm-1": 425, "symmetry": "Au (∥ b)", "relative_intensity": 0, "raman_active": false, "kinetic_energy": "Cr 75%, F 25%", "motion": "stretches Cr–F"}, {"frequency_cm-1": 458, "symmetry": "Au (∥ b)", "relative_intensity": 0, "raman_active": false, "kinetic_energy": "Cr 77%, F 23%", "motion": "stretches Cr–F"}, {"frequency_cm-1": 482, "symmetry": "Bg", "relative_intensity": null, "raman_active": true, "kinetic_energy": "F 100%", "motion": "stretches Cr–F"}, {"frequency_cm-1": 488, "symmetry": "Ag", "relative_intensity": null, "raman_active": true, "kinetic_energy": "F 100%", "motion": "stretches Cr–F"}, {"frequency_cm-1": 499, "symmetry": "Bu (⊥ b)", "relative_intensity": 76, "raman_active": false, "kinetic_energy": "F 67%, Cr 33%", "motion": "stretches Cr–F"}, {"frequency_cm-1": 527, "symmetry": "Au (∥ b)", "relative_intensity": 0, "raman_active": false, "kinetic_energy": "F 67%, Cr 33%", "motion": "stretches Cr–F"}, {"frequency_cm-1": 536, "symmetry": "Bu (⊥ b)", "relative_intensity": 49, "raman_active": false, "kinetic_energy": "F 77%, Cr 23%", "motion": "stretches Cr–F"}, {"frequency_cm-1": 559, "symmetry": "Bg", "relative_intensity": null, "raman_active": true, "kinetic_energy": "F 100%", "motion": "stretches Cr–F"}, {"frequency_cm-1": 571, "symmetry": "Bu (⊥ b)", "relative_intensity": 0, "raman_active": false, "kinetic_energy": "F 71%, Cr 29%", "motion": "stretches Cr–F"}, {"frequency_cm-1": 571, "symmetry": "Au (∥ b)", "relative_intensity": 100, "raman_active": false, "kinetic_energy": "F 72%, Cr 28%", "motion": "stretches Cr–F"}, {"frequency_cm-1": 603, "symmetry": "Ag", "relative_intensity": null, "raman_active": true, "kinetic_energy": "F 100%", "motion": "stretches Cr–F"}, {"frequency_cm-1": 625, "symmetry": "Bg", "relative_intensity": null, "raman_active": true, "kinetic_energy": "F 100%", "motion": "stretches Cr–F"}]}, "ground_state": {"method": "r²SCAN+U", "program": "dft", "energy_above_hull_meV_per_atom": 10, "magnetic_order": "antiferromagnetic"}, "notes_on_the_results": {"notes": ["The Born charges, as means over directions and each element's atoms, are 2.85 for Cr and −1.14 for F. A line's dipole needn't follow from the mean Born charges, since their principal values run from 1.62 to 3.53 for Cr and from −2.36 to −0.53 for F.", "The remaining notes are on the crystal's structure and ground state.", "The lowest calculated mixture of competing phases rests on the fitted energy of Cr, with which that metal's compounds are usually off by 0.1 eV for each of its atoms, and seldom by over 0.3. Alloys and other metal-rich compounds of Cr are left out in r²SCAN+U, and one of them might lower the mixture.", "In rougher runs, whose k-points may differ, another magnetic order has nearly the lowest one's energy, and a gap in r²SCAN+U that is about 0.4 eV wider."]}, "run_times": {"this_property": ["r²SCAN+U finite-difference Γ-point phonons with their ground state (28 atoms, 72 k-points, spin-polarised): 51 min on 16 vCPUs (AMD EPYC).", "r²SCAN+U single point with Berry-phase polarisation, 22 runs (28 atoms, 150 k-points, spin-polarised): 3.0 to 6.7 min each on 16 vCPUs (AMD EPYC), summing to 2.1 h.", "HSE06 single point (28 atoms, 3×3×3 k-mesh, spin-polarised): 5.1 min on 16 vCPUs (AMD EPYC).", "HSE06 DFPT permittivity and Born charges with their ground state (28 atoms, 3×3×3 k-mesh, spin-polarised): 40 min on 32 vCPUs (AMD EPYC).", "Together these used 69 vCPU-hours."]}}